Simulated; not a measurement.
{"formula": "Mn3CrO6", "space_group": "R-3", "property": "a calculation that gave no result", "of": {"calculation": "magnetocrystalline anisotropy", "settings": {"functional": "r2SCAN", "self-consistent": false}}, "method": {"name": "magnetocrystalline anisotropy, for the crystal as relaxed in r²SCAN+U (U = 1.7 eV on Mn and 1 eV on Cr)", "program": "dft"}, "notes": ["The remaining notes are on the crystal's structure and ground state.", "In our tests on oxides, the gap in r²SCAN with a U missed measured ones by 0.5 eV on average, and was about as often too wide as too narrow.", "r²SCAN+U can choose the wrong magnetic order, or give one to a crystal that really has none."], "caution": "The crystal's structure or ground state is in some doubt; see the notes after the results.", "structure": {"cell": {"a": 8.611, "c": 9.589}, "sites": [["Mn", "18f", 0.0376, 0.2796, 0.2011], ["Cr", "3a", 0, 0, 0], ["Cr", "3b", 0, 0, 0.5], ["O", "18f", 0.0028, 0.1983, 0.3929], ["O", "18f", 0.0035, 0.1804, 0.873]], "relaxed_in": "r²SCAN+U (U = 1.7 eV on Mn and 1 eV on Cr)", "starting_structure": "a calculated one from the Open Quantum Materials Database"}, "ground_state": {"method": "r²SCAN+U", "program": "dft", "energy_above_hull_meV_per_atom": 67, "magnetic_order": "ferromagnetic"}, "notes_on_the_results": {"notes": ["The anisotropy is not settled, since the spins' response to spin–orbit coupling comes out unstable. An unstable response may be the method's fault, or the calculated collinear order may be no minimum.", "The remaining notes are on the crystal's structure and ground state.", "The crystal lies 67 meV per atom above another structure of this formula, one from our own calculations in space group Ia-3."]}, "run_times": {"this_calculation": ["r²SCAN single point with force-theorem magnetic anisotropy, stopped by an error, 3 runs (20 atoms, 81 k-points, spin-polarised): 28 to 69 s each on 16 vCPUs (AMD EPYC), summing to 2.1 min."]}}